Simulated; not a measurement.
{"series": "Responses to fields and strains: ZrO2 with n Ce on cation sites, in a cell of 32 formula units, as a (111) film at -2% strain", "what_changes": "the number n", "about": "These values are gathered from the members' own records, and the series may have further members that aren't given here. A pair of members is compared in the methods that have both. The methods disagree on it if two put it in opposite orders, each by more than any stated margin, and it's otherwise too close to tell if one is within that margin. Signs are counted likewise. A percentage is null where the mean size is within the margin. Agreement between methods doesn't show that they're right.", "quantities": [{"quantity": "the polar phase's static permittivity normal to the film", "methods_and_checks": ["DFT, for one domain at 0 K, from structures that the learned potential PET-MAD proposed. Each functional has its own relaxations. Against measurements, the static permittivity of stress-free cells in r²SCAN+rVV10 had errors of −31 to +145% (8 values) in HfO2 and its alloys and −11 to +27% (6 values) in ZrO2 and its alloys."], "members": [{"member": "n = 0 (Zr32O64)", "r²SCAN+rVV10": 25.0, "r²SCAN": 25.9, "PBEsol": 26.3, "LDA": 24.5}, {"member": "n = 2 (Zr30Ce2O64)", "r²SCAN+rVV10": 26.6, "r²SCAN": 27.6, "PBEsol": 28.1, "LDA": 26.2}, {"member": "n = 4 (Zr28Ce4O64)", "r²SCAN+rVV10": 28.4, "r²SCAN": 29.5, "PBEsol": 30.1, "LDA": 28.7}], "agreement": {"margin": 0.3, "all methods": {"on_each_member's_sign": {"agree": 3, "disagree": 0}, "on_each_pair's_order": {"agree": 3, "disagree": 0}}, "r²SCAN against r²SCAN+rVV10": {"on_each_member's_sign": {"agree": 3, "disagree": 0}, "on_each_pair's_order": {"agree": 3, "disagree": 0}, "mean_difference": 1.0, "mean_absolute_difference_as_percent_of_the_mean_size": 3.8, "mean_absolute_difference_in_changes_between_members_as_percent_of_their_mean_size": 5.9}, "PBEsol against r²SCAN+rVV10": {"on_each_member's_sign": {"agree": 3, "disagree": 0}, "on_each_pair's_order": {"agree": 3, "disagree": 0}, "mean_difference": 1.5, "mean_absolute_difference_as_percent_of_the_mean_size": 5.6, "mean_absolute_difference_in_changes_between_members_as_percent_of_their_mean_size": 11.8}, "LDA against r²SCAN+rVV10": {"on_each_member's_sign": {"agree": 3, "disagree": 0}, "on_each_pair's_order": {"agree": 3, "disagree": 0}, "mean_difference": -0.2, "mean_absolute_difference_as_percent_of_the_mean_size": 1.5, "mean_absolute_difference_in_changes_between_members_as_percent_of_their_mean_size": 23.5}}}, {"quantity": "the polar phase's e33, in C/m²", "methods_and_checks": ["DFT, for one domain at 0 K, from structures that the learned potential PET-MAD proposed. Each functional has its own relaxations. Signs are for an axis along the polarisation, as counted from the fluorite structure. This quantity wasn't checked against measurements in HfO2 or ZrO2."], "members": [{"member": "n = 0 (Zr32O64)", "r²SCAN+rVV10": -2.21, "r²SCAN": -1.94, "PBEsol": -2.08, "LDA": -2.4}, {"member": "n = 2 (Zr30Ce2O64)", "r²SCAN+rVV10": -2.3, "r²SCAN": -2.0, "PBEsol": -2.17, "LDA": -2.54}, {"member": "n = 4 (Zr28Ce4O64)", "r²SCAN+rVV10": -2.42, "r²SCAN": -2.05, "PBEsol": -2.25, "LDA": -2.88}], "agreement": {"margin": 0.015, "all methods": {"on_each_member's_sign": {"agree": 3, "disagree": 0}, "on_each_pair's_order": {"agree": 3, "disagree": 0}}, "r²SCAN against r²SCAN+rVV10": {"on_each_member's_sign": {"agree": 3, "disagree": 0}, "on_each_pair's_order": {"agree": 3, "disagree": 0}, "mean_difference": 0.313, "mean_absolute_difference_as_percent_of_the_mean_size": 13.6, "mean_absolute_difference_in_changes_between_members_as_percent_of_their_mean_size": 47.6}, "PBEsol against r²SCAN+rVV10": {"on_each_member's_sign": {"agree": 3, "disagree": 0}, "on_each_pair's_order": {"agree": 3, "disagree": 0}, "mean_difference": 0.143, "mean_absolute_difference_as_percent_of_the_mean_size": 6.2, "mean_absolute_difference_in_changes_between_members_as_percent_of_their_mean_size": 19.0}, "LDA against r²SCAN+rVV10": {"on_each_member's_sign": {"agree": 3, "disagree": 0}, "on_each_pair's_order": {"agree": 3, "disagree": 0}, "mean_difference": -0.297, "mean_absolute_difference_as_percent_of_the_mean_size": 12.8, "mean_absolute_difference_in_changes_between_members_as_percent_of_their_mean_size": 128.6}}}, {"quantity": "the polar phase's d33 with its plane clamped, in pm/V", "methods_and_checks": ["DFT, for one domain at 0 K, from structures that the learned potential PET-MAD proposed. Each functional has its own relaxations. Signs are for an axis along the polarisation, as counted from the fluorite structure. This quantity wasn't checked against measurements in HfO2 or ZrO2."], "members": [{"member": "n = 0 (Zr32O64)", "r²SCAN+rVV10": -3.53, "r²SCAN": -3.79, "PBEsol": -3.43, "LDA": -3.14}, {"member": "n = 2 (Zr30Ce2O64)", "r²SCAN+rVV10": -4.53, "r²SCAN": -4.93, "PBEsol": -4.42, "LDA": -4.0}, {"member": "n = 4 (Zr28Ce4O64)", "r²SCAN+rVV10": -4.89, "r²SCAN": -5.51, "PBEsol": -4.74, "LDA": -4.54}], "agreement": {"margin": 0.05, "all methods": {"on_each_member's_sign": {"agree": 3, "disagree": 0}, "on_each_pair's_order": {"agree": 3, "disagree": 0}}, "r²SCAN against r²SCAN+rVV10": {"on_each_member's_sign": {"agree": 3, "disagree": 0}, "on_each_pair's_order": {"agree": 3, "disagree": 0}, "mean_difference": -0.427, "mean_absolute_difference_as_percent_of_the_mean_size": 9.9, "mean_absolute_difference_in_changes_between_members_as_percent_of_their_mean_size": 26.5}, "PBEsol against r²SCAN+rVV10": {"on_each_member's_sign": {"agree": 3, "disagree": 0}, "on_each_pair's_order": {"agree": 3, "disagree": 0}, "mean_difference": 0.12, "mean_absolute_difference_as_percent_of_the_mean_size": 2.8, "mean_absolute_difference_in_changes_between_members_as_percent_of_their_mean_size": 3.7}, "LDA against r²SCAN+rVV10": {"on_each_member's_sign": {"agree": 3, "disagree": 0}, "on_each_pair's_order": {"agree": 3, "disagree": 0}, "mean_difference": 0.423, "mean_absolute_difference_as_percent_of_the_mean_size": 9.8, "mean_absolute_difference_in_changes_between_members_as_percent_of_their_mean_size": 13.2}}}, {"quantity": "the tetragonal phase's static permittivity normal to the film, with its fourfold axis at about 55° to the film's normal", "methods_and_checks": ["DFT, for one domain at 0 K, from structures that the learned potential PET-MAD proposed. Each functional has its own relaxations. Against measurements, the static permittivity of stress-free cells in r²SCAN+rVV10 had errors of −31 to +145% (8 values) in HfO2 and its alloys and −11 to +27% (6 values) in ZrO2 and its alloys."], "members": [{"member": "n = 0 (Zr32O64)", "r²SCAN+rVV10": 66.5, "r²SCAN": 67.0, "PBEsol": 71.1, "LDA": 49.6}, {"member": "n = 2 (Zr30Ce2O64)", "note": "In r²SCAN the tetragonal cell has distorted with the cell's own period, and only 13% of the Hf and Zr that could have eight bonds keep them. That can halve its permittivity. The other methods are in a less distorted form.", "r²SCAN+rVV10": 62.2, "r²SCAN": 20.6, "PBEsol": 66.2, "LDA": 47.2}, {"member": "n = 4 (Zr28Ce4O64)", "r²SCAN+rVV10": 59.5, "r²SCAN": 64.5, "PBEsol": 62.8, "LDA": 44.5}], "agreement": {"margin": 0.5, "all methods": {"on_each_member's_sign": {"agree": 3, "disagree": 0}, "on_each_pair's_order": {"agree": 2, "disagree": 1}}, "r²SCAN against r²SCAN+rVV10": {"on_each_member's_sign": {"agree": 3, "disagree": 0}, "on_each_pair's_order": {"agree": 2, "disagree": 1}, "mean_difference": -12.0, "mean_absolute_difference_as_percent_of_the_mean_size": 25.0, "mean_absolute_difference_in_changes_between_members_as_percent_of_their_mean_size": 665.7}, "PBEsol against r²SCAN+rVV10": {"on_each_member's_sign": {"agree": 3, "disagree": 0}, "on_each_pair's_order": {"agree": 3, "disagree": 0}, "mean_difference": 3.97, "mean_absolute_difference_as_percent_of_the_mean_size": 6.3, "mean_absolute_difference_in_changes_between_members_as_percent_of_their_mean_size": 18.6}, "LDA against r²SCAN+rVV10": {"on_each_member's_sign": {"agree": 3, "disagree": 0}, "on_each_pair's_order": {"agree": 3, "disagree": 0}, "mean_difference": -15.6, "mean_absolute_difference_as_percent_of_the_mean_size": 24.9, "mean_absolute_difference_in_changes_between_members_as_percent_of_their_mean_size": 27.1}}}]}